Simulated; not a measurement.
{"formula": "Bi3ScO7", "space_group": "C222_1", "property": "optical response and colour of a metal", "method": {"name": "r²SCAN", "program": "dft", "known_error": "In our tests on 21 metals, its reflectance near 633 nm missed the measured one by 4 percentage points in the median, but by 19 to 28 in copper, TiN and AuAl₂, and in an earlier test by 38 in VN."}, "notes": ["The spectrum is that of independent particles, without local fields or spin–orbit coupling. The free electrons' damping isn't calculated, but taken as 0.1 eV. The transitions between bands are smeared by 0.1 eV, and their lifetimes, which would smooth peaks and dips, are left out.", "A reflectance is a flat surface's at normal incidence, and the colour is that of its mirror reflection in daylight. They and ε are means over polarisations. The film is free-standing and has that mean ε, and the sunlight is AM1.5G. The sphere is far smaller than the wavelength, and a value for a range is a mean over photon energy. The dip is the lowest clear local minimum from 390 to 750 nm, and its place is only rough."], "caution": "Some of these results are doubtful; see the notes after them.", "structure": {"cell": {"a": 7.759, "b": 10.566, "c": 7.603}, "sites": [["Bi", "4a", 0.0443, 0, 0], ["Bi", "8c", 0.231, 0.2663, 0.7655], ["Sc", "4a", 0.5089, 0, 0], ["O", "4b", 0, 0.148, 0.25], ["O", "4b", 0, 0.5857, 0.25], ["O", "4b", 0, 0.8496, 0.25], ["O", "8c", 0.1937, 0.3584, 0.0417], ["O", "8c", 0.2146, 0.386, 0.445]], "relaxed_in": "r²SCAN", "starting_structure": "a calculated one from the Alexandria database"}, "values": {"unscreened_plasma_energy_of_free_electrons_eV": null, "polarisation_of_plasmon_and_onset": "none, as they are those of the mean ε", "lowest_plasmon_eV": null, "interband_onset_eV": null, "reflectance_percent": {"450 nm": 15, "550 nm": 20, "633 nm": 20, "650 nm": 19}, "permittivity_at_633_nm": {"ε1": 5.3, "ε2": 2.6}, "dip_in_reflectance": {"wavelength_nm": 460, "reflectance_percent": 15}, "interband_ε2": {"0.5 eV": 34, "0.75 eV": 11, "1 eV": 3.2, "1.25 eV": 1.2, "1.5 eV": 1.4, "2 eV": 2.7, "3 eV": 1.7, "5 eV": 4.9}, "colour_CIELAB": {"L*": 52, "a*": -3, "b*": 9, "C*": 10}, "sunlight_absorbed_by_an_opaque_piece_percent": 74, "daylight_through_a_10_nm_film_percent": 71, "width_of_hyperbolic_range_eV": 0.57, "absorption_of_a_small_sphere_in_water_um2_per_um3": {"400 to 700 nm": 9.2, "700 to 1350 nm": 8.7}, "mean_interband_ε2_from_800_to_2500_nm": 8.1}, "ground_state": {"method": "r²SCAN", "program": "dft", "energy_above_hull_meV_per_atom": 91, "magnetic_order": "none"}, "notes_on_the_results": {"notes": ["In this method it is a semimetal, whose few free carriers depend on how the Fermi level is smeared. Their plasma energy comes out about 0.5 eV (0.8 along a, 0.4 along b and 0.3 along c), which is too rough to count as a value, and the plasmon gets none either.", "Up to 8 eV, the mean ε₂ of the transitions between bands has local peaks of 3.1 at 2.3 eV and 7.6 at 6.4 eV. It is already over 1 at 0.3 eV, the lowest energy that is looked at, so no onset is given.", "Between 0.5 and 5 eV, a small sphere of it in water absorbs with its most prominent peak at 1.35 eV, where its cross-section for each volume is 33 μm² per μm³ and ε is −3.2 + 1.4i for the polarisation that absorbs most. The sphere's plasmon needs ε₁ near −3.5 and a small ε₂.", "From 0.88 eV to 1.45 eV the crystal is hyperbolic: ε₁ is negative for one polarisation and positive for another, and in both larger in size than ε₂. The loss matters least at 1.32 eV, where ε is −3.9 + 1.7i along a, 6.4 + 0.63i along b and 6.2 + 0.82i along c. Its lower end is set by the positive ε₁, and just beyond it ε is 2.0 + 2.2i along b. Its upper end is set by the negative ε₁, and just beyond it ε is −0.80 + 0.95i along a.", "The remaining notes are on the crystal's structure and ground state.", "The ground state's bands, in r²SCAN, touch or overlap only slightly, and that functional can close a real gap."]}, "run_times": {"this_property": ["r²SCAN single point with independent-particle optics (22 atoms, 192 k-points, 106 empty bands): 40 min on 16 vCPUs (AMD EPYC)."]}}